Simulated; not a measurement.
{"material": "PbNbS2", "space_group": "P6_3/mmc (194)", "method": "Plane-wave PAW DFT in our DFT code, on a perfect, fully ordered crystal, which may really be disordered, or stable only at another pressure or temperature. The main method, r²SCAN, relaxed it at 0 K within its space group, and searched its primitive cell for a lower electronic or magnetic state. Its Fermi surface is in r²SCAN, PBEsol, LAK (the meta-GGA of Lebeda, Aschebrock and Kümmel), HSE06 and r²SCAN with spin–orbit coupling, all from that structure and any moments, with no further search. Spin–orbit coupling is left out unless it's named. The interpolated bands were cut into sheets at a row of energies, for a thermal mean at 295 K, and Chambers's formula was summed over the electrons' semiclassical orbits on them, without magnetic breakdown. Except in any section on phonons, the scattering isn't calculated. Every state is assumed to have either the same mean free path λ or the same relaxation time, whose size then cancels from the weak-field Hall coefficient. In r²SCAN with spin–orbit coupling the sheets are the program's coarser ones, since the run with the usual ones failed. The Hall tensors for assumed scattering in r²SCAN with spin–orbit coupling, at 295 K, and any bands' parts of them, come instead from further runs, in which our own code summed the weak-field limit of Chambers's formula over the sheets' triangles, with no orbits. Those sheets were cut at the usual accuracy.", "definitions": "The Hall tensor R is that of E = (R B) × J, and is negative for electrons. Its mean is a third of its trace. The Hall density is 1/|eR|, from that mean, and counts the carriers only for a single round pocket. ρλ is the resistivity times an equal path, and its mean is that of the mean conductivity. The Hall mobility is the size of the mean R over the mean resistivity, so in an anisotropic metal it mixes directions. It's left out where the anisotropy is extreme, or puts it above the mobility for every choice of axes. The ballistic conductance is per area of the named plane. x lies along a, y in the plane of a and b, and z at right angles to both.", "tests": "Our tests, as shares of a Hall tensor's largest component (or of 0.5e-10 m³/C, if that is more), for assumed scattering: in the main method, finer meshes and sheets moved about 4,000 metals' tensors at 0 K by a median 0.3%, about one in 100 by over 10%, and the worst by 56%. Our own sum over the triangles stands in for the orbits where the usual sheets failed, where ρλ differs over tenfold between directions, or where the tensors at 0 and 295 K lie very far apart. In PBEsol, VASP with BoltzTraP2 repeated 131 cells of up to 8 atoms within a median 2.5% for equal paths and 5% for equal times, though a tenth were over about 20% off, and the worst 73%. The finer settings moved the mean transverse magnetoresistance at 100 T nm by a median 0.3% of itself and up to 20%, where it's over 0.001%. HSE06's k-mesh is twice as coarse as the others', and neither it nor the phonons' meshes were tested.", "lab_check": "Our Hall coefficients missed their lab check, which was fixed beforehand for equal paths. In 15 nonmagnetic compounds at room temperature, two of them silicides and none an aluminide, the main method's differed from the measured ones by a median 59%, with one sign wrong, and 5 of 14 elements' signs were wrong too. For equal times the compounds' differed by 57%, with no sign wrong. With the phonons' own scattering they differed by 39%, with no sign wrong, in the 14 that gave a value. Most of the measurements are of films or were read off figures, and three doubtful ones were left out. Other studies of three of our worst misses, which we looked for only afterwards, differ from those used by up to tenfold and lie nearer to ours, so these figures may overstate our errors up to twofold.", "doubts": ["Some of these results are doubtful; see the notes after them."], "with_the_phonons'_scattering": "Its phonons weren't calculated, so its stability is unchecked too.", "Hall_coefficient_at_295_K_for_assumed_scattering_1e-10_m3_C": {"r²SCAN": {"equal_mean_free_paths": {"field along a": 11.2, "field along c": 7.4, "mean": 9.92}, "equal_relaxation_times": {"field along a": 2.71, "field along c": 1.46, "mean": 2.3}}, "PBEsol": {"equal_mean_free_paths": {"field along a": 11.5, "field along c": 7.05, "mean": 10.0}, "equal_relaxation_times": {"field along a": 2.92, "field along c": 1.22, "mean": 2.35}}, "LAK": {"equal_mean_free_paths": {"field along a": 11.0, "field along c": 7.23, "mean": 9.74}, "equal_relaxation_times": {"field along a": 2.55, "field along c": 1.56, "mean": 2.22}}, "HSE06": {"equal_mean_free_paths": {"field along a": 11.7, "field along c": 7.4, "mean": 10.3}, "equal_relaxation_times": {"field along a": 3.0, "field along c": 1.28, "mean": 2.43}}, "r²SCAN with spin–orbit coupling": {"equal_mean_free_paths": {"field along a": 7.11, "field along c": 6.49, "mean": 6.9}, "equal_relaxation_times": {"field along a": 2.33, "field along c": 1.21, "mean": 1.96}}}, "its_mean_for_equal_paths": {"sign": "All 5 methods with a value have it positive, though they share that assumption.", "range_across_methods_1e-10_m3_C": 3.4, "as_percent_of_their_mean_size": 36.0}, "from_that_mean": {"r²SCAN": {"sign": "as of holes", "Hall_density_1e22_per_cm3": 0.629, "Hall_density_per_atom": 0.139, "Hall_mobility_for_each_nm_of_path_cm2_V_s": 4.21}, "PBEsol": {"sign": "as of holes", "Hall_density_1e22_per_cm3": 0.621, "Hall_density_per_atom": 0.137, "Hall_mobility_for_each_nm_of_path_cm2_V_s": 4.34}, "LAK": {"sign": "as of holes", "Hall_density_1e22_per_cm3": 0.641, "Hall_density_per_atom": 0.141, "Hall_mobility_for_each_nm_of_path_cm2_V_s": 4.11}, "HSE06": {"sign": "as of holes", "Hall_density_1e22_per_cm3": 0.606, "Hall_density_per_atom": 0.134, "Hall_mobility_for_each_nm_of_path_cm2_V_s": 4.49}, "r²SCAN with spin–orbit coupling": {"sign": "as of holes", "Hall_density_1e22_per_cm3": 0.904, "Hall_density_per_atom": 0.2, "Hall_mobility_for_each_nm_of_path_cm2_V_s": 3.14}}, "by_band_in_r²SCAN_for_equal_paths": {"about": "The bands near the Fermi level, upwards in energy, but for those with next to no part. Two that a screw axis sticks together on a face of the zone count as one.", "bands": [{"percent_of_the_conductivity": 26.3, "part_of_the_mean_Hall_coefficient_1e-10_m3_C": 4.02}, {"percent_of_the_conductivity": 73.0, "part_of_the_mean_Hall_coefficient_1e-10_m3_C": 6.51}, {"percent_of_the_conductivity": 0.7, "part_of_the_mean_Hall_coefficient_1e-10_m3_C": -0.608}]}, "magnetoresistance": {"about": "The rise of the resistivity in a field, in % and to no finer than 0.001, for equal paths. It depends only on the field times the path. A mean is over fields and currents along x, y and z. These values have no lab check.", "transverse_mean": {"r²SCAN": {"100 T nm": 1.1, "1000 T nm": 18.0}, "PBEsol": {"100 T nm": 1.0, "1000 T nm": 19.0}, "LAK": {"100 T nm": 1.1, "1000 T nm": 18.0}, "HSE06": {"100 T nm": 1.1, "1000 T nm": 19.0}, "r²SCAN with spin–orbit coupling": {"100 T nm": 3.2, "1000 T nm": 51.0}}, "longitudinal_mean": {"r²SCAN": {"100 T nm": 0.53, "1000 T nm": 5.1}, "PBEsol": {"100 T nm": 0.51, "1000 T nm": 5.3}, "LAK": {"100 T nm": 0.53, "1000 T nm": 4.9}, "HSE06": {"100 T nm": 0.52, "1000 T nm": 5.4}, "r²SCAN with spin–orbit coupling": {"100 T nm": 0.25, "1000 T nm": 1.9}}, "in_r²SCAN_at_100_T_nm": {"field along x": {"current along x": 0.58, "current along y": 1.2, "current along z": 0.64}, "field along y": {"current along x": 1.2, "current along y": 0.58, "current along z": 0.64}, "field along z": {"current along x": 1.6, "current along y": 1.6, "current along z": 0.43}}}, "Fermi_surface": {"r²SCAN": {"rho_lambda_1e-16_ohm_m2": {"along a": 18.5, "along c": 52.5, "mean": 23.6}, "mean_speed_1e5_m_s": 9.12, "ballistic_conductance_1e15_S_m2": {"(0001)": 0.134, "(10-10)": 0.362, "(11-20)": 0.344, "(10-11)": 0.365}}, "PBEsol": {"rho_lambda_1e-16_ohm_m2": {"along a": 18.1, "along c": 52.2, "mean": 23.1}, "mean_speed_1e5_m_s": 8.55, "ballistic_conductance_1e15_S_m2": {"(0001)": 0.136, "(10-10)": 0.37, "(11-20)": 0.351, "(10-11)": 0.373}}, "LAK": {"rho_lambda_1e-16_ohm_m2": {"along a": 18.6, "along c": 52.8, "mean": 23.7}, "mean_speed_1e5_m_s": 9.23, "ballistic_conductance_1e15_S_m2": {"(0001)": 0.134, "(10-10)": 0.361, "(11-20)": 0.342, "(10-11)": 0.364}}, "HSE06": {"rho_lambda_1e-16_ohm_m2": {"along a": 17.9, "along c": 53.2, "mean": 22.9}, "mean_speed_1e5_m_s": 9.93, "ballistic_conductance_1e15_S_m2": {"(0001)": 0.135, "(10-10)": 0.375, "(11-20)": 0.356, "(10-11)": 0.377}}, "r²SCAN with spin–orbit coupling": {"rho_lambda_1e-16_ohm_m2": {"along a": 17.0, "along c": 52.7, "mean": 22.0}, "mean_speed_1e5_m_s": 7.91, "ballistic_conductance_1e15_S_m2": {"(0001)": 0.136, "(10-10)": 0.391, "(11-20)": 0.374, "(10-11)": 0.393}}}, "at_0_K": {"Hall_coefficient_1e-10_m3_C": {"r²SCAN": {"equal_mean_free_paths": {"field along a": 13.3, "field along c": 8.16, "mean": 11.6}, "equal_relaxation_times": {"field along a": 2.93, "field along c": 1.46, "mean": 2.44}}}, "largest_change_of_a_component_with_finer_meshes_and_sheets_in_r²SCAN": {"equal_mean_free_paths": {"1e-10_m3_C": 0.26, "percent_of_the_largest_component": 2.0}, "equal_relaxation_times": {"1e-10_m3_C": 0.042, "percent_of_the_largest_component": 1.4}}}, "copper_calculated_likewise": {"Hall_coefficient_at_295_K_1e-10_m3_C": {"with_the_phonons'_scattering": {"r²SCAN": -0.399, "PBEsol": -0.389, "RPBE": -0.477}, "equal_mean_free_paths": {"r²SCAN": -0.357, "PBEsol": -0.358, "LAK": -0.35, "HSE06": -0.375}, "equal_relaxation_times": {"r²SCAN": -0.452, "PBEsol": -0.453, "LAK": -0.444, "HSE06": -0.472}}, "transverse_magnetoresistance_at_100_T_nm_percent": {"r²SCAN": 0.027, "PBEsol": 0.027, "LAK": 0.027, "HSE06": 0.028}}, "structure_in_r²SCAN": {"conventional_cell": {"lengths_A": [3.3799, 3.3799, 17.8417], "angles_deg": [90.0, 90.0, 120.0]}, "primitive_vectors_A": [[3.3799, 0.0, 0.0], [-1.69, 2.9271, 0.0], [0.0, 0.0, 17.8417]], "fractional_sites": [["Pb", 0.0, 0.0, 0.0], ["Pb", 0.0, 0.0, 0.5], ["Nb", 0.3333, 0.6667, 0.25], ["Nb", 0.6667, 0.3333, 0.75], ["S", 0.0, 0.0, 0.1638], ["S", 0.0, 0.0, 0.6638], ["S", 0.0, 0.0, 0.8362], ["S", 0.0, 0.0, 0.3362]]}, "notes_on_the_results": {"doubts": ["In HSE06 the program warned of a possible lower state, with a gap or unpaired spins, though true metals can get that warning too. None was searched for.", "In r²SCAN its ρλ differs 2.8-fold between directions, so a polycrystal's Hall coefficient can lie far from this mean."]}, "run_times": ["r²SCAN relaxation of the crystal, with a search for lower electronic states, in our DFT code (8 atoms): 54 s on 32 vCPUs (AMD EPYC).", "r²SCAN Fermi sheets at 295 K, with their orbits in a magnetic field, in our DFT code (8 atoms): 354 s on 16 vCPUs (AMD EPYC).", "r²SCAN Fermi sheets at 0 K, with their orbits in a magnetic field, in our DFT code, 2 runs (8 atoms): 11 to 61 s each on 16 vCPUs (AMD EPYC, Intel Xeon).", "PBEsol Fermi sheets at 295 K, with their orbits in a magnetic field, in our DFT code (8 atoms): 258 s on 16 vCPUs (Intel Xeon).", "LAK Fermi sheets at 295 K, with their orbits in a magnetic field, in our DFT code (8 atoms): 107 s on 16 vCPUs (AMD EPYC).", "HSE06 Fermi sheets at 295 K, with their orbits in a magnetic field, in our DFT code (8 atoms): 204 s on 16 vCPUs (Intel Xeon).", "r²SCAN with spin–orbit coupling Fermi sheets at 295 K, with their orbits in a magnetic field, in our DFT code, in which at least one calculation stopped for want of memory: 99 s on 16 vCPUs (AMD EPYC).", "r²SCAN with spin–orbit coupling Fermi sheets at 295 K, with their orbits in a magnetic field, in our DFT code (8 atoms): 76 s on 16 vCPUs (AMD EPYC).", "r²SCAN with spin–orbit coupling Fermi sheets at 295 K, for the sum over their triangles, in our DFT code, in which at least one calculation stopped for want of memory, 2 runs: 102 to 125 s each on 16 vCPUs (AMD EPYC).", "r²SCAN with spin–orbit coupling Fermi sheets at 295 K, for the sum over their triangles, in our DFT code, in which at least one calculation stopped for want of memory, 2 runs: 376 to 465 s each on 32 vCPUs (AMD EPYC).", "r²SCAN with spin–orbit coupling Fermi sheets at 295 K, for the sum over their triangles, in our DFT code, 2 runs (8 atoms): 546 to 852 s each on 32 vCPUs (AMD EPYC)."]}